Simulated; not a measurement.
{"series": "The ions of TiCp₃₋ₙClₙ, in the gas", "what_changes": "the number of Cp ligands that Cl replaces, n", "about": "These values are gathered from the members' own records, and the series may have further members that aren't given here. A pair of members is compared in the methods that have both. The methods disagree on it if two put it in opposite orders, each by more than any stated margin, and it's otherwise too close to tell if one is within that margin. Signs are counted likewise. A percentage is null where the mean size is within the margin. Agreement between methods doesn't show that they're right.", "quantities": [{"quantity": "the vertical ionisation energy, in eV", "methods_and_checks": ["Single points in PySCF, in a triple-zeta basis with diffuse functions (quadruple zeta for CCSD(T)), on ωB97X-D3(BJ) structures, with a shared spin–orbit shift and, unless the value is vertical, zero-point energy. A member may never have been made. The check that follows covers only the members that are marked as within it. On 24 measured vertical ionisation energies of transition metals' compounds (d⁰ and d¹⁰ halides and oxides, metallocenes and two carbonyls), ωB97M-V is off by a mean of 0.22 eV (2.3%), which passes the limit of 5% that was set beforehand, as do its trends."], "members": [{"member": "TiCp2Cl", "ωB97M-V": 6.93, "PBE0-D3(BJ)": 6.79, "r²SCAN-D4": 6.64, "B2GP-PLYP-D3(BJ)": 6.4}, {"member": "TiCpCl2", "ωB97M-V": 8.01, "PBE0-D3(BJ)": 7.85, "r²SCAN-D4": 7.6, "B2GP-PLYP-D3(BJ)": 7.56, "CCSD(T)": 7.73}, {"member": "TiCl3", "note": "It's within the check. CCSD(T) is unsure, since its triples move it by 0.82 eV for this value.", "ωB97M-V": 9.45, "PBE0-D3(BJ)": 9.24, "r²SCAN-D4": 8.87, "B2GP-PLYP-D3(BJ)": 8.96, "CCSD(T)": 9.1}], "agreement": {"margin": 0.05, "all methods": {"on_each_member's_sign": {"agree": 3, "disagree": 0}, "on_each_pair's_order": {"agree": 3, "disagree": 0}}, "PBE0-D3(BJ) against ωB97M-V": {"on_each_member's_sign": {"agree": 3, "disagree": 0}, "on_each_pair's_order": {"agree": 3, "disagree": 0}, "mean_difference": -0.17, "mean_absolute_difference_as_percent_of_the_mean_size": 2.1, "mean_absolute_difference_in_changes_between_members_as_percent_of_their_mean_size": 2.8}, "r²SCAN-D4 against ωB97M-V": {"on_each_member's_sign": {"agree": 3, "disagree": 0}, "on_each_pair's_order": {"agree": 3, "disagree": 0}, "mean_difference": -0.427, "mean_absolute_difference_as_percent_of_the_mean_size": 5.2, "mean_absolute_difference_in_changes_between_members_as_percent_of_their_mean_size": 11.5}, "B2GP-PLYP-D3(BJ) against ωB97M-V": {"on_each_member's_sign": {"agree": 3, "disagree": 0}, "on_each_pair's_order": {"agree": 3, "disagree": 0}, "mean_difference": -0.49, "mean_absolute_difference_as_percent_of_the_mean_size": 6.0, "mean_absolute_difference_in_changes_between_members_as_percent_of_their_mean_size": 3.2}, "CCSD(T) against ωB97M-V": {"on_each_member's_sign": {"agree": 2, "disagree": 0}, "on_each_pair's_order": {"agree": 1, "disagree": 0}, "mean_difference": -0.315, "mean_absolute_difference_as_percent_of_the_mean_size": 3.6, "mean_absolute_difference_in_changes_between_members_as_percent_of_their_mean_size": 4.9}}}, {"quantity": "the adiabatic ionisation energy, in eV", "methods_and_checks": ["Single points in PySCF, in a triple-zeta basis with diffuse functions (quadruple zeta for CCSD(T)), on ωB97X-D3(BJ) structures, with a shared spin–orbit shift and, unless the value is vertical, zero-point energy. A member may never have been made. Each ion has the lowest form that any start reached. Other isomers weren't searched for, and may lie lower. The check that follows covers only the members that are marked as within it. On 23 measured adiabatic ionisation energies of transition metals' compounds (small oxides, carbonyls, Cp compounds and three monofluorides), ωB97M-V is off by a mean of 0.22 eV (2.9%), which passes the limit of 5% that was set beforehand, as do its trends."], "members": [{"member": "TiCp2Cl", "ωB97M-V": 6.9, "PBE0-D3(BJ)": 6.76, "r²SCAN-D4": 6.65, "B2GP-PLYP-D3(BJ)": 6.41}, {"member": "TiCpCl2", "ωB97M-V": 7.9, "PBE0-D3(BJ)": 7.73, "r²SCAN-D4": 7.53, "B2GP-PLYP-D3(BJ)": 7.49, "CCSD(T)": 7.63}, {"member": "TiCl3", "note": "CCSD(T) is unsure, since its triples move it by 0.73 eV for this value.", "ωB97M-V": 9.18, "PBE0-D3(BJ)": 8.98, "r²SCAN-D4": 8.67, "B2GP-PLYP-D3(BJ)": 8.76, "CCSD(T)": 8.86}], "agreement": {"margin": 0.05, "all methods": {"on_each_member's_sign": {"agree": 3, "disagree": 0}, "on_each_pair's_order": {"agree": 3, "disagree": 0}}, "PBE0-D3(BJ) against ωB97M-V": {"on_each_member's_sign": {"agree": 3, "disagree": 0}, "on_each_pair's_order": {"agree": 3, "disagree": 0}, "mean_difference": -0.17, "mean_absolute_difference_as_percent_of_the_mean_size": 2.1, "mean_absolute_difference_in_changes_between_members_as_percent_of_their_mean_size": 2.6}, "r²SCAN-D4 against ωB97M-V": {"on_each_member's_sign": {"agree": 3, "disagree": 0}, "on_each_pair's_order": {"agree": 3, "disagree": 0}, "mean_difference": -0.377, "mean_absolute_difference_as_percent_of_the_mean_size": 4.7, "mean_absolute_difference_in_changes_between_members_as_percent_of_their_mean_size": 11.4}, "B2GP-PLYP-D3(BJ) against ωB97M-V": {"on_each_member's_sign": {"agree": 3, "disagree": 0}, "on_each_pair's_order": {"agree": 3, "disagree": 0}, "mean_difference": -0.44, "mean_absolute_difference_as_percent_of_the_mean_size": 5.5, "mean_absolute_difference_in_changes_between_members_as_percent_of_their_mean_size": 3.5}, "CCSD(T) against ωB97M-V": {"on_each_member's_sign": {"agree": 2, "disagree": 0}, "on_each_pair's_order": {"agree": 1, "disagree": 0}, "mean_difference": -0.295, "mean_absolute_difference_as_percent_of_the_mean_size": 3.5, "mean_absolute_difference_in_changes_between_members_as_percent_of_their_mean_size": 3.9}}}, {"quantity": "the adiabatic electron affinity, in eV", "methods_and_checks": ["Single points in PySCF, in a triple-zeta basis with diffuse functions (quadruple zeta for CCSD(T)), on ωB97X-D3(BJ) structures, with a shared spin–orbit shift and, unless the value is vertical, zero-point energy. A member may never have been made. Each ion has the lowest form that any start reached. Other isomers weren't searched for, and may lie lower. The check that follows covers only the members that are marked as within it. On 36 measured adiabatic electron affinities of transition metals' compounds (mostly oxides and carbonyls, with only two halides), ωB97M-V is off by a mean of 0.20 eV (9.8%), which passes the limit of 12% that was set beforehand, as do its trends."], "members": [{"member": "TiCp2Cl", "ωB97M-V": 0.85, "PBE0-D3(BJ)": 0.77, "r²SCAN-D4": 0.76, "B2GP-PLYP-D3(BJ)": 0.6}, {"member": "TiCpCl2", "ωB97M-V": 1.56, "PBE0-D3(BJ)": 1.44, "r²SCAN-D4": 1.36, "B2GP-PLYP-D3(BJ)": 1.33, "CCSD(T)": 1.33}, {"member": "TiCl3", "ωB97M-V": 2.18, "PBE0-D3(BJ)": 2.04, "r²SCAN-D4": 1.84, "B2GP-PLYP-D3(BJ)": 2.0, "CCSD(T)": 1.96}], "agreement": {"margin": 0.05, "all methods": {"on_each_member's_sign": {"agree": 3, "disagree": 0}, "on_each_pair's_order": {"agree": 3, "disagree": 0}}, "PBE0-D3(BJ) against ωB97M-V": {"on_each_member's_sign": {"agree": 3, "disagree": 0}, "on_each_pair's_order": {"agree": 3, "disagree": 0}, "mean_difference": -0.113, "mean_absolute_difference_as_percent_of_the_mean_size": 7.4, "mean_absolute_difference_in_changes_between_members_as_percent_of_their_mean_size": 4.5}, "r²SCAN-D4 against ωB97M-V": {"on_each_member's_sign": {"agree": 3, "disagree": 0}, "on_each_pair's_order": {"agree": 3, "disagree": 0}, "mean_difference": -0.21, "mean_absolute_difference_as_percent_of_the_mean_size": 13.7, "mean_absolute_difference_in_changes_between_members_as_percent_of_their_mean_size": 18.8}, "B2GP-PLYP-D3(BJ) against ωB97M-V": {"on_each_member's_sign": {"agree": 3, "disagree": 0}, "on_each_pair's_order": {"agree": 3, "disagree": 0}, "mean_difference": -0.22, "mean_absolute_difference_as_percent_of_the_mean_size": 14.4, "mean_absolute_difference_in_changes_between_members_as_percent_of_their_mean_size": 5.3}, "CCSD(T) against ωB97M-V": {"on_each_member's_sign": {"agree": 2, "disagree": 0}, "on_each_pair's_order": {"agree": 1, "disagree": 0}, "mean_difference": -0.225, "mean_absolute_difference_as_percent_of_the_mean_size": 12.0, "mean_absolute_difference_in_changes_between_members_as_percent_of_their_mean_size": 1.6}}}, {"quantity": "the peak of the total cross section for ionisation by electrons, in Å²", "methods_and_checks": ["The binary-encounter-Bethe (BEB) model, on PySCF's Hartree–Fock orbitals with its threshold moved to DFT's ionisation energy, or on G₀W₀'s levels from ωB97X-D3(BJ). Both have core potentials beyond Ne. On 1 measured peak cross section of a transition metal's compound, BEB on Hartree–Fock's levels is off by 0.30 Å² (2.0%), but that is too few to judge."], "members": [{"member": "TiCp2Cl", "BEB on Hartree–Fock's levels": 27.8, "BEB on G₀W₀'s levels": 31.7}, {"member": "TiCpCl2", "BEB on Hartree–Fock's levels": 19.5, "BEB on G₀W₀'s levels": 22.1}, {"member": "TiCl3", "BEB on Hartree–Fock's levels": 12.0, "BEB on G₀W₀'s levels": 13.5}], "agreement": {"BEB on G₀W₀'s levels against BEB on Hartree–Fock's levels": {"on_each_member's_sign": {"agree": 3, "disagree": 0}, "on_each_pair's_order": {"agree": 3, "disagree": 0}, "mean_difference": 2.67, "mean_absolute_difference_as_percent_of_the_mean_size": 13.5, "mean_absolute_difference_in_changes_between_members_as_percent_of_their_mean_size": 15.2}}}, {"quantity": "the mean static electronic polarisability, in Å³", "methods_and_checks": ["ωB97M-V without its VV10 term, in PySCF, with all electrons in x2c-TZVPPall and diffuse functions. The polarisability is the electronic part alone, from the dipole in small static fields. The check that follows covers only the members that are marked as within it. On 16 measured polarisabilities (of hydrides, halides, three metallocenes and OsO4), ωB97M-V is off by a mean of 0.31 Å³ (3.6%), which passes the limit of 6% that was set beforehand, as do its trends."], "members": [{"member": "TiCp2Cl", "ωB97M-V": 21.8}, {"member": "TiCpCl2", "ωB97M-V": 16.6}, {"member": "TiCl3", "ωB97M-V": 11.4}]}]}